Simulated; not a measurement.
{"formula": "CaV2O4", "space_group": "C222_1", "property": "effective masses", "method": {"name": "r²SCAN+U without spin–orbit coupling or phonons, as the bare bands' conductivity masses, averaged over each edge's carriers at 300 K", "program": "The DFT code and BoltzTraP2 26.3.1"}, "notes": ["A carrier's mass is the harmonic mean over directions.", "The distance to the next band is the least at one k-point, among the states within 0.1 eV of the edge.", "The moments are held in their order, which a real crystal may have lost at 300 K. Another order, even of nearly the same energy, can halve or double a heavy mass.", "Values are capped at 50 mₑ. A heavier mass is only rough, and the interpolation's noise can make it far too light.", "These masses can depend strongly on the U, and with the same U two codes differed by a quarter in one of our tests. Real carriers in such a crystal may hop as small polarons, which are left out.", "The remaining notes are on the crystal's structure and ground state.", "In our tests on oxides, the gap in r²SCAN with a U missed measured ones by 0.5 eV on average, and was about as often too wide as too narrow.", "r²SCAN+U can choose the wrong magnetic order, or give one to a crystal that really has none.", "With a U, an order of the d orbitals can distort a crystal far more than it really does."], "caution": "Some of these results are doubtful; see the notes after them.", "values": {"electron_mass_mₑ": 19, "electron_masses_by_direction_mₑ": {"along c": 6.6, "along b": "over 50", "along a": "over 50"}, "electron_density_of_states_mass_mₑ": 23, "effective_density_of_conduction_states_at_300_K_per_cm3": 2.7e+21, "distance_to_the_next_conduction_band_of_its_spin_eV": 0.0, "hole_mass_mₑ": 6.2, "hole_masses_by_direction_mₑ": {"along c": 2.7, "along b": 12, "along a": 31}, "hole_density_of_states_mass_mₑ": 10, "effective_density_of_valence_states_at_300_K_per_cm3": 8e+20, "distance_to_the_next_valence_band_of_its_spin_eV": 0.02}, "structure": {"cell": {"a": 3.031, "b": 9.789, "c": 9.98}, "sites": [["Ca", "4b", 0, 0.1142, 0.25], ["V", "8c", 0.0014, 0.3678, 0.0687], ["O", "4a", 0.9737, 0, 0], ["O", "4b", 0, 0.4363, 0.25], ["O", "8c", 0.0108, 0.2686, 0.8929]], "relaxed_in": "r²SCAN+U (U = 1 eV on V)", "starting_structure": "a calculated one from the Open Quantum Materials Database"}, "ground_state": {"method": "r²SCAN+U", "program": "dft", "energy_above_hull_meV_per_atom": 9, "magnetic_order": "antiferromagnetic"}, "notes_on_the_results": {"notes": ["Electrons: 6.60 mₑ along c, 210 along b and 380 along a, with a harmonic mean of 18.9. Their density-of-states mass, with all bands and valleys, is 22.9 mₑ. At the edge's own wavevector, the next band of its spin lies 0.08 eV higher. Among the states within 0.1 eV of the edge, that vertical distance falls to zero.", "The gap of these bands, 1.40 eV, is well under HSE06's, 2.90, but HSE06 can overstate the gaps of such compounds, so either may be the nearer.", "The magnetic cell is twice as large as the crystal's primitive cell. That folds the bands, so the next band can be the same one, brought from another wavevector.", "The remaining notes are on the crystal's structure and ground state.", "The crystal's relaxation began in space group Cmcm with 14 atoms in the primitive cell, and didn't keep that symmetry.", "The crystal lies 9 meV per atom above another structure of this formula, one from the Materials Project in space group P2_1/c."], "on_the_method": {"known_error": "We have no test on magnets or on bands as narrow as its electrons' and holes', whose masses depend strongly on the functional and the U, and whose real carriers often hop as small polarons."}}, "run_times": {"this_property": ["r²SCAN+U single point with band energies, 6 runs (28 atoms, 120 k-points, spin-polarised): from 64 s (bands at 2 k-points) to 4.3 min (bands at 320 k-points) on 16 vCPUs, summing to 16 min.", "BoltzTraP2, band interpolation and Boltzmann transport (28 atoms, 20 bands, 456 irreducible k-points): 9 s on 4 vCPUs (AMD EPYC).", "Together these used 4.2 vCPU-hours."]}}